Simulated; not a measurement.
{"series": "Ions by the loss of NEt2 from MMe3(NEt2), in the gas", "what_changes": "the central atom, M", "about": "These values are gathered from the members' own records, and the series may have further members that aren't given here. A pair of members is compared in the methods that have both. The methods disagree on it if two put it in opposite orders, each by more than any stated margin, and it's otherwise too close to tell if one is within that margin. Signs are counted likewise. A percentage is null where the mean size is within the margin. Agreement between methods doesn't show that they're right.", "quantities": [{"quantity": "the threshold at 0 K of dissociative attachment, with the electron on what is lost, in eV", "methods_and_checks": ["A threshold is the least energy that an electron has to bring for the parts at rest, with no barrier or resonance calculated, and a negative one means that the step gives out energy. Single points in PySCF, in a triple-zeta basis with diffuse functions (quadruple zeta for CCSD(T)), on ωB97X-D3(BJ) structures, with a shared spin–orbit shift and, unless the value is vertical, zero-point energy. A member may never have been made. Each ion has the lowest form that any start reached. Other isomers weren't searched for, and may lie lower. Thresholds of attachment aren't checked against measurements."], "members": [{"member": "e⁻ + SiMe3(NEt2) → SiMe3 + NEt2⁻", "ωB97M-V": 3.45, "PBE0-D3(BJ)": 3.22, "r²SCAN-D4": 3.05, "B2GP-PLYP-D3(BJ)": 3.35, "CCSD(T)": 3.37}, {"member": "e⁻ + GeMe3(NEt2) → GeMe3 + NEt2⁻", "ωB97M-V": 2.52, "PBE0-D3(BJ)": 2.44, "r²SCAN-D4": 2.27, "B2GP-PLYP-D3(BJ)": 2.58}, {"member": "e⁻ + SnMe3(NEt2) → SnMe3 + NEt2⁻", "ωB97M-V": 2.04, "PBE0-D3(BJ)": 1.96, "r²SCAN-D4": 1.79, "B2GP-PLYP-D3(BJ)": 2.08}], "agreement": {"margin": 0.05, "all methods": {"on_each_member's_sign": {"agree": 3, "disagree": 0}, "on_each_pair's_order": {"agree": 3, "disagree": 0}}, "PBE0-D3(BJ) against ωB97M-V": {"on_each_member's_sign": {"agree": 3, "disagree": 0}, "on_each_pair's_order": {"agree": 3, "disagree": 0}, "mean_difference": -0.13, "mean_absolute_difference_as_percent_of_the_mean_size": 4.9, "mean_absolute_difference_in_changes_between_members_as_percent_of_their_mean_size": 10.6}, "r²SCAN-D4 against ωB97M-V": {"on_each_member's_sign": {"agree": 3, "disagree": 0}, "on_each_pair's_order": {"agree": 3, "disagree": 0}, "mean_difference": -0.3, "mean_absolute_difference_as_percent_of_the_mean_size": 11.2, "mean_absolute_difference_in_changes_between_members_as_percent_of_their_mean_size": 10.6}, "B2GP-PLYP-D3(BJ) against ωB97M-V": {"on_each_member's_sign": {"agree": 3, "disagree": 0}, "on_each_pair's_order": {"agree": 3, "disagree": 0}, "mean_difference": 0.0, "mean_absolute_difference_as_percent_of_the_mean_size": 2.5, "mean_absolute_difference_in_changes_between_members_as_percent_of_their_mean_size": 11.3}}}, {"quantity": "the threshold at 0 K of dissociative ionisation, in eV", "methods_and_checks": ["A threshold is the least energy that an electron has to bring for the parts at rest, with no barrier or resonance calculated, and a negative one means that the step gives out energy. Single points in PySCF, in a triple-zeta basis with diffuse functions (quadruple zeta for CCSD(T)), on ωB97X-D3(BJ) structures, with a shared spin–orbit shift and, unless the value is vertical, zero-point energy. A member may never have been made. Each ion has the lowest form that any start reached. Other isomers weren't searched for, and may lie lower. The check that follows covers only the members that are marked as within it. On 16 measured thresholds of dissociative ionisation (of halomethanes, three hydrides and three carbonyls), ωB97M-V is off by a mean of 0.25 eV (2.1%), which passes the limit of 3% that was set beforehand, as do its trends."], "members": [{"member": "e⁻ + SiMe3(NEt2) → SiMe3⁺ + NEt2 + 2 e⁻", "ωB97M-V": 10.15, "PBE0-D3(BJ)": 10.03, "r²SCAN-D4": 9.95, "B2GP-PLYP-D3(BJ)": 10.19, "CCSD(T)": 10.36}, {"member": "e⁻ + GeMe3(NEt2) → GeMe3⁺ + NEt2 + 2 e⁻", "ωB97M-V": 9.41, "PBE0-D3(BJ)": 9.28, "r²SCAN-D4": 9.23, "B2GP-PLYP-D3(BJ)": 9.5}, {"member": "e⁻ + SnMe3(NEt2) → SnMe3⁺ + NEt2 + 2 e⁻", "ωB97M-V": 9.0, "PBE0-D3(BJ)": 8.83, "r²SCAN-D4": 8.79, "B2GP-PLYP-D3(BJ)": 9.04}], "agreement": {"margin": 0.05, "all methods": {"on_each_member's_sign": {"agree": 3, "disagree": 0}, "on_each_pair's_order": {"agree": 3, "disagree": 0}}, "PBE0-D3(BJ) against ωB97M-V": {"on_each_member's_sign": {"agree": 3, "disagree": 0}, "on_each_pair's_order": {"agree": 3, "disagree": 0}, "mean_difference": -0.14, "mean_absolute_difference_as_percent_of_the_mean_size": 1.5, "mean_absolute_difference_in_changes_between_members_as_percent_of_their_mean_size": 4.3}, "r²SCAN-D4 against ωB97M-V": {"on_each_member's_sign": {"agree": 3, "disagree": 0}, "on_each_pair's_order": {"agree": 3, "disagree": 0}, "mean_difference": -0.197, "mean_absolute_difference_as_percent_of_the_mean_size": 2.1, "mean_absolute_difference_in_changes_between_members_as_percent_of_their_mean_size": 2.6}, "B2GP-PLYP-D3(BJ) against ωB97M-V": {"on_each_member's_sign": {"agree": 3, "disagree": 0}, "on_each_pair's_order": {"agree": 3, "disagree": 0}, "mean_difference": 0.0567, "mean_absolute_difference_as_percent_of_the_mean_size": 0.6, "mean_absolute_difference_in_changes_between_members_as_percent_of_their_mean_size": 4.3}}}, {"quantity": "the threshold at 0 K of dissociative attachment, with the electron on what remains, in eV", "methods_and_checks": ["A threshold is the least energy that an electron has to bring for the parts at rest, with no barrier or resonance calculated, and a negative one means that the step gives out energy. Single points in PySCF, in a triple-zeta basis with diffuse functions (quadruple zeta for CCSD(T)), on ωB97X-D3(BJ) structures, with a shared spin–orbit shift and, unless the value is vertical, zero-point energy. A member may never have been made. Each ion has the lowest form that any start reached. Other isomers weren't searched for, and may lie lower. Thresholds of attachment aren't checked against measurements."], "members": [{"member": "e⁻ + SiMe3(NEt2) → SiMe3⁻ + NEt2", "ωB97M-V": 3.18, "PBE0-D3(BJ)": 3.08, "r²SCAN-D4": 2.97, "B2GP-PLYP-D3(BJ)": 3.25, "CCSD(T)": 3.19}, {"member": "e⁻ + GeMe3(NEt2) → GeMe3⁻ + NEt2", "ωB97M-V": 1.96, "PBE0-D3(BJ)": 1.92, "r²SCAN-D4": 1.74, "B2GP-PLYP-D3(BJ)": 2.08}, {"member": "e⁻ + SnMe3(NEt2) → SnMe3⁻ + NEt2", "ωB97M-V": 1.14, "PBE0-D3(BJ)": 1.06, "r²SCAN-D4": 0.87, "B2GP-PLYP-D3(BJ)": 1.18}], "agreement": {"margin": 0.05, "all methods": {"on_each_member's_sign": {"agree": 3, "disagree": 0}, "on_each_pair's_order": {"agree": 3, "disagree": 0}}, "PBE0-D3(BJ) against ωB97M-V": {"on_each_member's_sign": {"agree": 3, "disagree": 0}, "on_each_pair's_order": {"agree": 3, "disagree": 0}, "mean_difference": -0.0733, "mean_absolute_difference_as_percent_of_the_mean_size": 3.5, "mean_absolute_difference_in_changes_between_members_as_percent_of_their_mean_size": 2.9}, "r²SCAN-D4 against ωB97M-V": {"on_each_member's_sign": {"agree": 3, "disagree": 0}, "on_each_pair's_order": {"agree": 3, "disagree": 0}, "mean_difference": -0.233, "mean_absolute_difference_as_percent_of_the_mean_size": 11.1, "mean_absolute_difference_in_changes_between_members_as_percent_of_their_mean_size": 2.9}, "B2GP-PLYP-D3(BJ) against ωB97M-V": {"on_each_member's_sign": {"agree": 3, "disagree": 0}, "on_each_pair's_order": {"agree": 3, "disagree": 0}, "mean_difference": 0.0767, "mean_absolute_difference_as_percent_of_the_mean_size": 3.7, "mean_absolute_difference_in_changes_between_members_as_percent_of_their_mean_size": 3.9}}}]}